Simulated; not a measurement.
{"step": "CH3CH(CH3)CH2C(CH3)CH3* → CH3CH(CH3)CHC(CH3)CH3* + H*", "face": "Ru(10-15)", "about": "Part of a network of reactions for the thermal atomic layer deposition of Ru on itself. The slab was cut from the crystal at rev-vdW-DF2's lattice (a = 2.711, c = 4.276 Å), and is 7.2 Å thick, with its lowest 50% of atoms held. It has narrow (0001) terraces, between steps of both close-packed sorts. In rev-vdW-DF2's tests of this slab with Cl, CO and an adatom, a finer k-mesh than the energies' moved an energy of adsorption by up to 0.01 eV (0.6%), a wider cell (where the site was the same) by 0.01 eV (0.6%), and more held layers by 0.13 eV (7.0%), where the percentages are of those energies' mean size.", "method": "Plane-wave PAW DFT in our DFT code. rev-vdW-DF2 made the structures and vibrations, from starts that learned potentials proposed, and r²SCAN+rVV10, optB88-vdW and RPBE are single points on those structures. optB88-vdW is close kin to rev-vdW-DF2, so their agreement shows little, and RPBE has no dispersion, so it binds large fragments too weakly. A star marks what is adsorbed. Each fragment is alone in its cell on a clean face, where a film that grows is crowded and rough. Energies are electronic, with no zero-point energy unless they say so. The slab is Ru80, with its lowest 40 atoms held, in a cell of 1.35 nm² by 25 Å, with a dipole correction. Its k-mesh is 2×2 shifted for structures and 3×3 for energies, which are extrapolated from a Gaussian smearing of 0.2 eV. Each energy had a search for lower electronic states. rev-vdW-DF2's also tested for a magnet, and the other methods have spin only where it found one. Wavenumbers are with the slab held still, so by the reduced mass the stretch of a bond to one of its atoms is too low, by up to about half where that atom is much the lighter. Reactants and products are each at their lowest found, and apart, from runs that aren't among those timed here. Atoms count as bonded within 1.22 times the sum of their covalent radii plus 0.1 Å, and hollows of different stacking aren't told apart.", "search": "The learned potential PET-MAD began 18 scans and 40 guesses with the bonds half made, and refined the lowest, which it also tried at 24 other places. Another learned potential climbed from 32 copies of the lowest tops. DFT tried 4 of the lowest paths, and a lower one may exist. Moves between sites and conformers are taken to be faster than the step. One calculator jumped between all these structures, which is the likely cause of any warning on its trajectory's energy.", "known_errors": ["Against 15 barriers of small molecules on Ru, Rh, Ir and NiAl, derived from measurements (three are those of functionals that match molecular beams, one of them RPBE), the mean absolute error was 0.41 eV (46% of the mean size) in rev-vdW-DF2, 0.50 (55%) in r²SCAN+rVV10, 0.35 (39%) in optB88-vdW and 0.16 (18%) in RPBE. On average rev-vdW-DF2 put the 7 from the gas 0.56 eV (77%) too low, the 5 splittings on the surface 0.29 eV (31%) too low and the 3 recombinations 0.28 eV (22%) too high. In rev-vdW-DF2, 29 differences between them of over 0.2 eV (0.87 on average) were 58% off, and 86% had the right sign. So rev-vdW-DF2 missed our pass mark (0.2 eV and 25%, with differences under 50% off and 85% right in sign). RPBE met it. Trends between faces are barely tested. No measured case had a halogen, a precursor or a large ligand, or was on Mo or a silicide.", "A random 162 steps were searched again on PET-MAD alone, about three times as hard and from another seed. In rev-vdW-DF2 its top was over 0.1 eV lower (about 14% of a typical barrier) in 24, and that much higher in 11. Only 10 of the lower ones were converged saddles that lead to the products, and those were at most 0.5 eV lower.", "As a test of the program alone, VASP made r²SCAN+rVV10 single points on the same structures for 1099 steps of smaller fragments without spin. Its barriers differed from our DFT code's by a mean 0.004 eV (0.6% of their mean size), and by at most 0.03."], "outcome": "The top is a saddle that was converged on DFT's forces, with a negative curvature along its mode. DFT relaxations from its two sides gave the structures before and after it. Those could stop at 0.05 eV/Å, so either may be a shelf and no true minimum.", "top_above_the_reactants_eV": {"rev-vdW-DF2": 0.09, "r²SCAN+rVV10": 0.16, "optB88-vdW": 0.09, "RPBE": 0.0, "range": "0.16 eV, of values near zero (0.07 eV without RPBE)"}, "reaction_energy_eV": {"rev-vdW-DF2": -0.66, "r²SCAN+rVV10": -0.71, "optB88-vdW": -0.63, "RPBE": -0.7, "range": "0.08 eV, 12% of their mean size (0.08 eV without RPBE)", "signs": "agree"}, "rates": {"about": "By transition-state theory, at kT/h over the highest in free energy of the top and the two sides, with no tunnelling, diffusion or count of equivalent paths. Where two fragments meet, a constant is per site, and is to be multiplied by both coverages. The adsorbate's atoms vibrate harmonically on a rigid slab, with imaginary modes and those under 50 cm⁻¹ raised to that, which understates the entropy of what is loosely bound.", "°C": [200, 300, 400], "forward": {"rev-vdW-DF2_zero_point_change_to_the_top_eV": -0.1, "rev-vdW-DF2_prefactor_over_the_top_at_300_°C_per_s": "4.1e+13", "log10_rate_constant_per_s": {"rev-vdW-DF2": [13.0, 13.1, 13.1], "r²SCAN+rVV10": [12.9, 13.1, 13.1], "optB88-vdW": [13.0, 13.1, 13.1], "RPBE": [13.0, 13.1, 13.1], "range": [0.1, 0.0, 0.0], "range_without_RPBE": [0.1, 0.0, 0.0]}}, "backward": {"rev-vdW-DF2_zero_point_change_to_the_top_eV": 0.02, "rev-vdW-DF2_prefactor_over_the_top_at_300_°C_per_s": "2.9e+13", "log10_rate_constant_per_s": {"rev-vdW-DF2": [4.5, 6.0, 7.1], "r²SCAN+rVV10": [4.0, 5.6, 6.7], "optB88-vdW": [4.8, 6.3, 7.3], "RPBE": [4.1, 5.7, 6.8], "range": [0.8, 0.7, 0.6], "range_without_RPBE": [0.8, 0.7, 0.6]}}}, "in_rev-vdW-DF2": {"apart": {"CH3CH(CH3)CH2C(CH3)CH3*": "C to 1 Ru (×3); H to 1 Ru", "CH3CH(CH3)CHC(CH3)CH3*": "C to 1 Ru (×2); H to 1 Ru (×2); C to 2 Ru", "H*": "H to 2 Ru"}, "along_the_path": {"before": {"eV_against_the_top_on_the_structures_mesh": -0.06, "parting_C10–H11_Å": 1.23, "bonded": "C to 1 Ru (×3); H to 1 Ru"}, "top": {"eV_against_the_top_on_the_structures_mesh": 0.0, "parting_C10–H11_Å": 1.49, "bonded": "C to 1 Ru (×3); H to 1 Ru"}, "after": {"eV_against_the_top_on_the_structures_mesh": -0.33, "parting_C10–H11_Å": 2.34, "bonded": "C to 1 Ru (×3); H to 1 Ru; H to 3 Ru"}}, "at_the_top": {"bonds_to_the_slab_Å": {"C5–Ru(s)": [2.17], "C6–Ru(s)": [2.49], "C10–Ru(s)": [2.3], "H11–Ru(s)": [1.72]}, "own_bonds_Å": {"C1–C5": 1.51, "C5–C6": 1.51, "C5–C10": 1.46, "C10–C13": 1.53, "C13–C15": 1.54, "C13–C19": 1.53}, "bader_charge_e": -0.14, "bader_charges_e": {"C1": 0.02, "C5": -0.09, "C6": -0.06, "C10": -0.1, "C13": 0.08, "C15": 0.02, "C19": 0.01}, "work_function_eV": {"clean": 4.87, "with_it": 4.13}, "d_band_centre_of_the_bonded_atoms_when_clean_eV": -1.32, "largest_move_of_a_slab_atom_Å": 0.12, "wavenumbers_cm-1": "742i 33 51 67 81 105 184 194 207 215 234 251 259 293 318 374 399 428 450 505 645 774 840 893 900 918 939 954 1006 1027 1073 1087 1106 1145 1179 1249 1277 1289 1308 1341 1346 1356 1370 1388 1415 1416 1424 1431 1447 1449 1476 1685 2594 2856 2876 2887 2897 2911 2937 2942 2954 2962 2996 3000 3003 3021", "structure_Å": "C1 0.00 0.00 2.27; H2 0.07 -1.07 2.02; H3 -0.86 0.41 1.72; H4 -0.21 0.09 3.36; C5 1.28 0.74 1.94; C6 1.17 2.23 2.16; H7 2.10 2.81 1.89; H8 1.04 2.50 3.23; H9 0.27 2.64 1.66; C10 2.53 0.05 2.20; H11 3.14 -0.57 1.00; H12 2.38 -0.96 2.63; C13 3.75 0.72 2.84; H14 3.91 1.70 2.35; C15 3.48 0.94 4.33; H16 4.33 1.45 4.81; H17 3.33 -0.03 4.84; H18 2.58 1.55 4.51; C19 5.02 -0.11 2.66; H20 5.30 -0.21 1.59; H21 4.90 -1.13 3.07; H22 5.87 0.36 3.17; Ru(s) 2.09 0.31 -0.04; Ru(s) 1.78 2.98 -0.13"}}, "run_times": ["a search for a fragment's poses with the learned potential PET-MAD (102 atoms): 588 s on 16 vCPUs (AMD EPYC).", "a search for a step's saddles with the learned potential PET-MAD (102 atoms): 663 s on 16 vCPUs (AMD EPYC).", "rev-vdW-DF2 search for a saddle and its ends in our DFT code, with the learned potential PET-MAD choosing the steps, 2 runs (102 atoms): 1,390 to 1,614 s each on 16 vCPUs (AMD EPYC, Intel Xeon).", "rev-vdW-DF2 relaxation of a slab in our DFT code (80 atoms): 45 s on 16 vCPUs (AMD EPYC).", "rev-vdW-DF2 single point on a slab in our DFT code, with a search for lower electronic states, 3 runs (80 to 102 atoms): 31 to 720 s each on 16 vCPUs (AMD EPYC, Intel Xeon).", "r²SCAN+rVV10 single point on a slab in our DFT code, with a search for lower electronic states, 2 runs (80 to 102 atoms): 170 to 613 s each on 16 vCPUs (AMD EPYC, Intel Xeon).", "optB88-vdW single point on a slab in our DFT code, with a search for lower electronic states, 2 runs (80 to 102 atoms): 45 to 136 s each on 16 vCPUs (AMD EPYC, Intel Xeon).", "RPBE single point on a slab in our DFT code, with a search for lower electronic states, 2 runs (80 to 102 atoms): 39 to 114 s each on 16 vCPUs (AMD EPYC, Intel Xeon).", "searches for saddles and their ends with a learned potential, and not DFT (102 atoms): 26 s on one shared H100.", "rev-vdW-DF2 force constants of an adsorbate by finite differences in our DFT code, 4 runs (102 atoms): 889 to 2,519 s each on 16 vCPUs (AMD EPYC, Intel Xeon)."]}